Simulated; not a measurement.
{"formula": "GeTe", "space_group": "R3m", "property": "point defect", "of": {"defect": "Y on Ge's site"}, "method": {"name": "HSE06 supercell at one k-point, with the atoms relaxed from where r²SCAN+rVV10 left them after a search in PBEsol, and corrected for its size, with r²SCAN+rVV10's changes of energy in a larger supercell of 100 atoms", "program": "VASP 6.6.1, with our DFT code for the band gap and the permittivities, and pydefect 0.10.1 for the correction", "known_error": "Twenty donors' levels were 0.13 eV from measured ones on average, but the eight deeper than 0.1 eV were 0.3 off and the worst 1.2; those tests had no larger supercell and no relaxation in the hybrid. This method failed a later check on impurities in Ge, which was that check's only host with a gap under 1 eV. It missed 9 of 19 measured levels, and we allowed at most a fifth. With each missed one put at a band edge, it was off by 31% of the gap on average, and a guess of mid-gap by 24%. That leaves out 11 more, which it hadn't settled or hadn't been run for."}, "notes": ["Charges from +1 to −1 were calculated, in a supercell of 50 atoms whose images lie 10.8 Å apart. There, at one mean-value k-point, away from Γ, VASP relaxed twelve defect structures with PBEsol, and then, with r²SCAN+rVV10, the best at each charge that the defect held. A relaxation stops, often at its first step in the second functional, once it is predicted to gain under 4 meV more in the first or 8 meV in the second, and that gain is counted. One that runs out of steps may have up to 50 meV left. The size correction (after Kumagai and Oba) uses a static permittivity of 39 to 104 by axis.", "Only the nearest neighbours are listed, so longer bonds may be left out.", "A shallow level's depth isn't the hybrid's own, since the model takes its mass and permittivity from the study in r²SCAN.", "The remaining notes are on the crystal's structure and ground state.", "A real form can lie above another if it is made at high pressure or temperature. DFT can also misrank two forms, as r²SCAN puts rutile above anatase, and hcp Co above bcc.", "Without spin–orbit coupling, a narrow gap in r²SCAN+rVV10 of a compound of Sb, Te, Hg or Tl can be too wide as well as too narrow."], "caution": "Some of these results are doubtful; see the notes after them.", "values": {"host_band_gap_eV": 0.73, "stable_charges": [1, 0], "further_charges_may_be_stable": true, "transition_levels": [{"charges": "+1/0", "above_valence_band_eV": 0.73, "below_conduction_band_eV": 0.0, "kind": "shallow donor"}]}, "structure": {"cell": {"a": 4.172, "c": 10.81}, "sites": [["Ge", "3a", 0, 0, 0], ["Te", "3a", 0, 0, 0.4677]], "relaxed_in": "r²SCAN+rVV10", "starting_structure": "a calculated one from the Materials Project"}, "ground_state": {"method": "r²SCAN+rVV10", "program": "our DFT code", "energy_above_hull_meV_per_atom": 24, "magnetic_order": "none"}, "notes_on_the_results": {"notes": ["VASP then relaxed the perfect cell and three of the defect's structures in HSE06, on the same lattice but without dispersion forces. The perfect cell's atoms moved by up to 0.01 Å, which gained 0.02 eV, and the defect's structures were given the same moves beforehand. The valence-band top is the perfect cell's highest level, moved by r²SCAN's step from its k-point to the true top, and the gap of 0.7 eV is HSE06's by our DFT code. These values leave out spin–orbit coupling, which narrows the ground state's gap by 0.08 eV.", "With r²SCAN+rVV10, VASP also relaxed the states that are stable or nearly so in a larger supercell, of 100 atoms whose images lie 14.0 Å apart, and corrected them likewise. That changed their energies by −0.20 eV at +1. HSE06 wasn't run in that cell, and its energies at those charges are given the same changes.", "As the Fermi level rises through the gap, the defect's charge goes from +1 to 0. (+1/0) is shallow: no deeper state of its electron was found, and a hydrogen-like model with a calculated band mass of 0.19 free-electron masses binds it by under 0.01 eV. No negative state was found to be stable in the gap (though the crossing (+1/−1) lies only 0.37 eV inside the conduction band).", "Counting from the valence-band top, the study from r²SCAN+rVV10's energies, in the same gap, has (+1/0) shallow, under 0.01 eV from the conduction-band bottom by a hydrogen-like model.", "At a charge of +1, it has 6 Te at 3.06 Å, where Ge had 6 Te at 2.80 to 3.24 Å, and lies 0.4 Å off the site.", "In HSE06 some of the charge is in a band at a charge of 0, so that state is left out.", "The defect's own relaxation in HSE06 gained 0.01 eV at +1 and 0.05 eV at −1.", "At a charge of −1 the extra electrons spread widely from each of the search's usual starting structures that settled in PBEsol, whose conduction band lies too low. So four distorted starting structures were relaxed again at a k-point where that band lies 0.08 eV higher. None gave a settled structure with those electrons localised in the gap. A DX centre isn't ruled out.", "These further numbers aren't settled. A state at a charge of 0 isn't counted, since some of the charge is in a band. If it is counted, then by HSE06's own states, at +1, 0 and −1, (+1/0) lies 0.46 eV inside the conduction band. The energy of so spread an electron depends on the cell. At its one k-point, the perfect crystal's lowest empty level lies 0.44 eV above the conduction-band bottom, and the electron gains up to 0.10 eV by exchange with itself.", "The functionals r²SCAN+rVV10 and HSE06 agree that this defect can turn positive (a donor level), and that it is stable at a charge of +1 and 0. A level counts here however deep it is, and needn't dope the crystal. Further charges may be stable in each. The one level that can be compared is (+1/0): r²SCAN+rVV10 and HSE06 make it shallow by the same hydrogen-like model, and differ by 1% of the gap. These results aren't independent: the hybrid starts from r²SCAN+rVV10's structures and spins and tries no other charge, and r²SCAN+rVV10 takes HSE06's band edges. The defect wasn't calculated in DD-RSH-CAM.", "Across a series of dopants on Ge's site in this crystal, r²SCAN+rVV10 and HSE06 agree on the trend of the levels that both give as values. Among 13 dopants, 33 pairs of those levels have the same charges and lie at least 5% of the gap apart in some functional, and both put 33 of these pairs in the same order. That leaves out any level that one of them doesn't settle, on which they may agree less. On whether a dopant can turn positive, negative, both or neither anywhere in the gap, they agree for 17 of the 21 whose stable charges both give. DD-RSH-CAM has too few of those levels to be compared.", "The remaining notes are on the crystal's structure and ground state.", "The crystal lies 24 meV per atom above another structure of this formula, one from Alexandria in space group R-3m, whose strongest bonds, judged by their lengths, form layers."]}, "run_times": {"this_property": ["Our DFT code, r²SCAN single point, 2 runs (2 atoms): 4 s (9×9×9 k-mesh) and 7 s (196 k-points) on 4 vCPUs (Intel Xeon).", "Our DFT code, r²SCAN single point with band energies, 4 runs (2 atoms): from 4 s (432 k-points, bands at 45 k-points) to 12 s (432 k-points, bands at 249 k-points) on 4 vCPUs, summing to 24 s.", "Our DFT code, HSE06 single point with band energies (2 atoms, 7×7×7 k-mesh, bands at 8 k-points): 24 s on 16 vCPUs (AMD EPYC).", "Our DFT code, r²SCAN DFPT Γ-point phonons, permittivity and Born charges with their ground state (2 atoms, 9×9×9 k-mesh, 18×18×18 k-mesh for the density and further k-points of its own for the field's response): 2.0 min on 4 vCPUs (AMD EPYC).", "pydefect, finite-size charge corrections, 15 runs: 1 to 5 s each on 4 vCPUs (AMD EPYC), summing to 40 s.", "Its runs, timed or not, include those on the perfect crystal, and the semilocal search for the defect's structures."]}}